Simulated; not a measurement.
{"formula": "Fe8O9", "space_group": "P-1", "property": "a calculation that gave no result", "of": {"calculation": "the dielectric response"}, "method": {"name": "the dielectric response, for the crystal as relaxed in r²SCAN+U (U = 2.5 eV on Fe)", "program": "dft"}, "notes": ["Perturbation theory here doesn't take r²SCAN+U with spin. So this calculation moves atoms for the vibrations and the Born charges, and takes the electronic permittivity from HSE06, or failing that from PBEsol. It also repeats the whole in PBEsol, for comparison.", "The remaining notes are on the crystal's structure and ground state.", "In our tests on oxides, the gap in r²SCAN with a U missed measured ones by 0.5 eV on average, and was about as often too wide as too narrow.", "r²SCAN+U can choose the wrong magnetic order, or give one to a crystal that really has none."], "caution": "The crystal's structure or ground state is in some doubt; see the notes after the results.", "structure": {"cell": {"a": 6.1, "b": 6.777, "c": 9.145, "alpha": 103.23, "beta": 90.32, "gamma": 102.65}, "sites": [["Fe", "1a", 0, 0, 0], ["Fe", "1d", 0.5, 0, 0], ["Fe", "2i", 0.006, 0.0093, 0.3306], ["Fe", "2i", 0.1641, 0.6582, 0.4374], ["Fe", "2i", 0.1685, 0.6723, 0.779], ["Fe", "2i", 0.1719, 0.6542, 0.1122], ["Fe", "2i", 0.3368, 0.335, 0.8885], ["Fe", "2i", 0.3409, 0.3334, 0.5586], ["Fe", "2i", 0.4879, 0.0194, 0.3329], ["O", "2i", 0.061, 0.3446, 0.0535], ["O", "2i", 0.0681, 0.3364, 0.7216], ["O", "2i", 0.0814, 0.3452, 0.4113], ["O", "2i", 0.2197, 0.9689, 0.1608], ["O", "2i", 0.2363, 0.9892, 0.5076], ["O", "2i", 0.2687, 0.0143, 0.8436], ["O", "2i", 0.3891, 0.6692, 0.6029], ["O", "2i", 0.3929, 0.652, 0.9563], ["O", "2i", 0.4092, 0.6929, 0.2902]], "relaxed_in": "r²SCAN+U (U = 2.5 eV on Fe)", "starting_structure": "a calculated one from the Materials Project"}, "ground_state": {"method": "r²SCAN+U", "program": "dft", "energy_above_hull_meV_per_atom": 46, "magnetic_order": "antiferromagnetic"}, "notes_on_the_results": {"notes": ["It was stopped before it finished.", "The remaining notes are on the crystal's structure and ground state.", "The crystal's relaxation began in space group P1 with 34 atoms in the primitive cell, and ended within 0.03 Å of the higher symmetry of space group P-1.", "The lowest calculated mixture of competing phases rests on the fitted energy of Fe, with which that metal's compounds are usually off by 0.1 eV for each of its atoms, and seldom by over 0.3. Alloys and other metal-rich compounds of Fe are left out in r²SCAN+U, and one of them might lower the mixture."]}, "run_times": {"this_calculation": ["r²SCAN+U finite-difference Γ-point phonons with their ground state, unfinished (68 atoms, 40 k-points, spin-polarised): 15 h on 16 vCPUs (Intel Xeon)."]}}